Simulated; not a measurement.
{"title": "SiF₂ leaving (*Si)₂SiF₂, on Si(111), with one F on each top Si atom (after 1 F₂)", "sort": "desorption of a product", "process": "chemical etching, by neutral molecules or atoms in a vacuum, with no ions, light or solvent", "equation": "(*Si)₂SiF₂ → the surface without it + SiF₂(g)", "notation": "A star marks an atom that is bound to the rest of the solid, a dot a dangling bond, and (g) one molecule or atom in the gas.", "surface": "Si(111), with one F on each top Si atom. The surface had already been through (*Si)₃SiF + F₂(g) → (*Si)₂SiF₂ + *SiF. Each earlier step gave the lowest such product that a search found, whatever its barrier.", "series": [{"series": "A surface atom desorbs with its end groups (the atom's end groups: F₂; the atom's bonds to the solid: 2; the earlier steps: 1 × F₂; what leaves with it: F₂)", "what_changes": "the surface and its site", "here": "Si(111), with one F on each top Si atom; site 1; (*Si)₂SiF₂"}, {"series": "A surface atom desorbs with its end groups (the surface: Si(111), with one X on each top Si atom; the site: 1; the atom's end groups: X₂; the atom's bonds to the solid: 2; the earlier steps: 1 × X₂; what leaves with it: X₂)", "what_changes": "the halogen X", "here": "F"}], "method": {"slab": "The slab was cut from the bulk crystal, with 3 bilayers and an H-capped back. The lowest bilayer and its H are held. For this record DFT relaxed all but the 27 held atoms of the slab's 74 (Si₅₄H₉F₁₁), in a periodic cell of 11.53 by 11.53 Å at 120° (1.15 nm²) that is 25 Å high.", "dft": "Plane-wave PAW DFT, with a cutoff of 570 eV (around which the plane waves fade out), a 2×2 mesh of k-points shifted from Γ by 0.5 and 0.5 of a step, Gaussian smearing of 0.01 eV and a dipole correction. Each gas is one molecule in a box, at the same cutoff. Structures were converged on r²SCAN+rVV10's own forces, to 0.03 eV/Å unless a doubt says otherwise, by our optimiser, in which a learned potential only chooses the next point. Each energy is then a single point with a search for lower electronic states, magnetic ones included. The values in HSE06-D3(BJ), rev-vdW-DF2 and RPBE are such single points on r²SCAN+rVV10's structures, and not those methods' own minima or saddles. RPBE has no dispersion term, so can put a state that dispersion binds, as it does a large adsorbed molecule, far too high.", "search": "Paths were searched with the potential PET-MAD (PET-MAD-S 1.6, learned from r²SCAN without spin), with D3(BJ) added. From 2 choices of reacting atoms it relaxed 95 poses with the bonds half made, tried to climb from 6 of them to saddles, and drove the bonds from 10 other starts, and found 14 paths, repeats included. The choices were of these sorts: directly; with its two neighbours drawn together. 3 of the lowest paths were then tried in DFT. The record gives the lowest, preferring those without side reactions. Each saddle has a negative curvature in DFT, and was followed down on both sides. A lower path, or another reaction altogether, may exist. Beside those counts, a second search from 23 new starts, with another learned potential, offered DFT two further paths. The lowest product was also sought by a second search, from new starts.", "zero_point_terms": "They are harmonic, from the vibrations of 12 atoms at and around the reacting bonds, with all the others held."}, "known_errors": ["Against seven measured activation energies of eliminations from silanes, halodisilanes and germanes in the gas, r²SCAN+rVV10 with zero-point terms was off by 0.18 eV on average (8%), and missed our mark on the changes between like reactions (0.28 eV off, or about 100% of their mean size). On those molecules ωB97M-V (7%) and CCSD(T) (5%) met our marks. Taking SiF₂, SiCl₂, GeCl₂ or GeBr₂ out of a whole dimer on a perfect (100) terrace needed about twice the energy that their measured desorption temperatures imply (2.1 eV or 93% more, for an assumed prefactor of 10¹⁴ per second), which missed our mark, so a real face probably loses them by another route.", "In a random 44 steps with a whole barrier, a harder search from another seed moved that by a mean 0.04 eV (3%), and lowered no highest saddle by over 0.05 eV, but in two it found only a barrier 0.3 or 0.5 eV (5 or 48%) higher. Of eight with a partial or stray path, it lowered one by 1.05 eV (75% of those barriers' mean). Of 11 with no barrier, it gave a saddle in one. ", "Energies are electronic ones, extrapolated to no smearing, with no zero-point, thermal or entropy terms and no spin–orbit coupling. They hold for this slab and coverage, and the slab's size wasn't varied for this case.", "A surface that earlier steps prepared may not be in its lowest form. "], "doubts": ["The full, ordered layer is an idealised ending.", "In the surface before the step F74 lies 1.7 Å under Si46, where it may not get directly from the gas.", "Some of these results are doubtful; see the notes after them."], "reacting_bonds": {"mechanism_searched": "The reacting Si atom and its F₂ are drawn away from every atom that holds them.", "site_and_mechanism": "with its two neighbours drawn together", "bonds_to_break": ["Si46–Si37", "Si46–Si45"], "pairs_that_the_search_drew_together": ["Si37–Si45"]}, "outcome": "One saddle was found on the path. The step's largest rise is from the surface before the step to the products apart.", "values": [{"quantity": "barrier", "definition": "The energy of the saddle less that of the surface before the step.", "eV": {"r²SCAN+rVV10": 2.5, "HSE06-D3(BJ)": 2.41, "rev-vdW-DF2": 2.05, "RPBE": 1.79}, "agreement": "The slab's 3 methods with dispersion span 0.45 eV, or 18% of r²SCAN+rVV10's value.", "zero_point_term_to_add_eV": {"r²SCAN+rVV10": -0.09}}, {"quantity": "reverse barrier", "definition": "The energy of the saddle less that of the path's end.", "eV": {"r²SCAN+rVV10": 0.06, "HSE06-D3(BJ)": 0.08, "rev-vdW-DF2": 0.15, "RPBE": 0.18}, "agreement": "The slab's 3 methods with dispersion span 0.09 eV.", "zero_point_term_to_add_eV": {"r²SCAN+rVV10": 0.0}}, {"quantity": "largest rise", "definition": "Each method's own largest rise from one state to a later one, between the reactants and the products, among the states that it calculated. In r²SCAN+rVV10 it's from the surface before the step to the products apart.", "eV": {"r²SCAN+rVV10": 2.76, "HSE06-D3(BJ)": 2.66, "rev-vdW-DF2": 2.1, "RPBE": 1.79}, "agreement": "The slab's 3 methods with dispersion span 0.66 eV, or 24% of r²SCAN+rVV10's value.", "zero_point_term_to_add_eV": {"r²SCAN+rVV10": -0.12}}, {"quantity": "reaction energy", "definition": "The energy of the products apart less that of the surface before the step. It's negative where the step releases energy. The surface after is the lowest of 2 relaxed forms.", "eV": {"r²SCAN+rVV10": 2.76, "HSE06-D3(BJ)": 2.66, "rev-vdW-DF2": 2.1, "RPBE": 1.32}, "agreement": "The slab's 3 methods with dispersion agree on the sign, and span 0.66 eV, or 24% of r²SCAN+rVV10's value. RPBE, without dispersion, has the same sign as r²SCAN+rVV10.", "zero_point_term_to_add_eV": {"r²SCAN+rVV10": -0.12}}, {"quantity": "reaction energy before anything leaves", "definition": "The energy of the path's end less that of the surface before the step.", "eV": {"r²SCAN+rVV10": 2.44, "HSE06-D3(BJ)": 2.32, "rev-vdW-DF2": 1.9, "RPBE": 1.61}, "agreement": "The slab's 3 methods with dispersion agree on the sign, and span 0.54 eV, or 22% of r²SCAN+rVV10's value. RPBE, without dispersion, has the same sign as r²SCAN+rVV10.", "zero_point_term_to_add_eV": {"r²SCAN+rVV10": -0.09}}, {"quantity": "desorption energy of what leaves", "definition": "The energy of the products apart less that of the path's end. It includes the surface's relaxation afterwards, and no barrier to it was searched for.", "eV": {"r²SCAN+rVV10": 0.32, "HSE06-D3(BJ)": 0.34, "rev-vdW-DF2": 0.2, "RPBE": -0.29}, "agreement": "The slab's 3 methods with dispersion agree on the sign, and span 0.14 eV, or 44% of r²SCAN+rVV10's value. RPBE, without dispersion, has the opposite sign to r²SCAN+rVV10.", "zero_point_term_to_add_eV": {"r²SCAN+rVV10": -0.03}}], "rate_constants": {"about": "log₁₀ of rates in s⁻¹ over one saddle at one site, by harmonic transition-state theory. Each takes its method's energies, and r²SCAN+rVV10's quantum vibrations of the atoms that the zero-point terms cover, with those under 50 cm⁻¹ raised to that. The spread is that of the methods with dispersion. It isn't the whole error, since tunnelling, other paths, anharmonic motion and the other atoms' entropy are left out. None is given where a barrier is too low for the theory, or from a molecule that the method binds by under 3kT. They haven't been checked against measurements, and aren't rates of growth or etching.", "tables": [{"of": "From the surface before the step over the saddle. The products lie above this saddle, so the whole step can be far slower.", "rates": [{"celsius": 25, "log10_per_second": {"r²SCAN+rVV10": -26.4, "HSE06-D3(BJ)": -24.8, "rev-vdW-DF2": -18.8, "RPBE": -14.4}, "spread_in_decades": 7.6}, {"celsius": 250, "log10_per_second": {"r²SCAN+rVV10": -8.4, "HSE06-D3(BJ)": -7.5, "rev-vdW-DF2": -4.1, "RPBE": -1.6}, "spread_in_decades": 4.3}, {"celsius": 600, "log10_per_second": {"r²SCAN+rVV10": 1.2, "HSE06-D3(BJ)": 1.7, "rev-vdW-DF2": 3.8, "RPBE": 5.3}, "spread_in_decades": 2.6}]}, {"of": "Backwards from the path's end over the saddle.", "rates": [{"celsius": 25, "log10_per_second": {"r²SCAN+rVV10": 11.3, "HSE06-D3(BJ)": 11.0, "rev-vdW-DF2": 9.8, "RPBE": null}, "spread_in_decades": 1.5}, {"celsius": 250, "log10_per_second": {"r²SCAN+rVV10": 11.8, "HSE06-D3(BJ)": 11.6, "rev-vdW-DF2": 10.9, "RPBE": null}, "spread_in_decades": 0.9}, {"celsius": 600, "log10_per_second": {"r²SCAN+rVV10": 12.0, "HSE06-D3(BJ)": 11.9, "rev-vdW-DF2": null, "RPBE": null}}]}]}, "notes": ["A separate search over sites and conformers found no product of this equation alone that lies more than 0.05 eV below this path's.", "HSE06-D3(BJ)'s values are less sure, since the program warned of the path's end (dispersion reference change)."], "states": {"about": "All of these are r²SCAN+rVV10's, unless a key names another method. An atom's number is its place in the cell, and a bonded neighbour is any atom within about 1.3 times the sum of the covalent radii, which at a saddle can be a mere contact. Energies count from the surface before the step, with any arriving gas far away. An imaginary wavenumber is from DFT's curvature along a direction that the optimiser's model gave, so its size is a lower limit. Bader's charges are left out where their basins were doubtful, and on a slab with covalent bonds between like atoms, where their signs can mislead. Löwdin's are on another scale, and are too positive by the electrons that their orbitals miss, as their mean shows. Atoms' moments are Hirshfeld's. A slab's gap and edges are those of the whole thin slab at its k-points, surface states and underside included, so they aren't the material's own. Those points omit Γ, so they can overstate even the slab's gap, and serve only to compare states. Where a molecule has no bound empty level, its LUMO is a state of its box. The dipole is the whole cell's, and is positive where its positive end is on top.", "in_order": [{"state": "the surface before the step", "is": "a minimum", "energy_eV": 0.0, "lengths_Å": {"Si46–Si37": 2.36, "Si46–Si45": 2.36, "Si37–Si45": 3.89}, "bonded_neighbours_Å": {"Si37": "Si49 2.33, Si50 2.34, Si46 2.36, Si31 2.40", "Si45": "Si48 2.33, Si54 2.34, Si46 2.36, Si30 2.40", "Si46": "F64 1.60, F73 1.60, F74 2.25, Si37 2.36, Si45 2.36"}, "loewdin_charges_e": {"Si37": -0.13, "Si45": -0.13, "Si46": 1.27, "mean of all atoms": 0.05}, "gap_eV": {"r²SCAN+rVV10": 1.25, "HSE06-D3(BJ)": 1.7}, "band_edges_from_the_vacuum_eV": {"r²SCAN+rVV10": {"highest_filled": -6.83, "lowest_empty": -5.57}, "HSE06-D3(BJ)": {"highest_filled": -7.22, "lowest_empty": -5.52}}, "dipole_e_Å": -1.23}, {"state": "the path's start", "is": "a minimum", "energy_eV": 0.0, "lengths_Å": {"Si46–Si37": 2.36, "Si46–Si45": 2.36, "Si37–Si45": 3.89}}, {"state": "the saddle", "is": "a saddle", "energy_eV": 2.5, "lengths_Å": {"Si46–Si37": 4.52, "Si46–Si45": 3.11, "Si37–Si45": 3.54}, "imaginary_wavenumber_per_cm": 41, "bonded_neighbours_Å": {"Si37": "Si49 2.32, Si31 2.32, Si50 2.37", "Si45": "Si48 2.32, Si30 2.37, Si54 2.37", "Si46": "F64 1.58, F73 1.59"}, "loewdin_charges_e": {"Si37": -0.03, "Si45": -0.04, "Si46": 1.18, "mean of all atoms": 0.05}, "moments_muB": {"cell": 0.0, "Si37": -0.34, "Si45": 0.29}, "gap_eV": {"r²SCAN+rVV10": 0.68, "HSE06-D3(BJ)": 0.99}, "dipole_e_Å": -1.09, "other_bonds_since_the_reactants": "Si46–F74 parted"}, {"state": "the path's end", "is": "a minimum", "energy_eV": 2.44, "lengths_Å": {"Si46–Si37": 4.31, "Si46–Si45": 3.2, "Si37–Si45": 2.94}, "bonded_neighbours_Å": {"Si37": "Si49 2.34, Si31 2.34, Si50 2.47", "Si45": "Si48 2.34, Si30 2.38, Si54 2.49", "Si46": "F64 1.59, F73 1.59"}, "loewdin_charges_e": {"Si37": -0.02, "Si45": 0.0, "Si46": 1.17, "mean of all atoms": 0.05}, "gap_eV": {"r²SCAN+rVV10": 0.75, "HSE06-D3(BJ)": 1.14}, "dipole_e_Å": -1.09, "other_bonds_since_the_reactants": "Si46–F74 parted"}, {"state": "the surface after the step", "is": "a minimum", "lengths_Å": {"Si37–Si45": 3.0}, "bonded_neighbours_Å": {"Si37": "Si49 2.33, Si31 2.35, Si50 2.48", "Si45": "Si48 2.33, Si30 2.35, Si54 2.48"}, "loewdin_charges_e": {"Si37": -0.01, "Si45": -0.01, "mean of all atoms": 0.05}, "gap_eV": {"r²SCAN+rVV10": 0.73, "HSE06-D3(BJ)": 1.12}, "band_edges_from_the_vacuum_eV": {"r²SCAN+rVV10": {"highest_filled": -6.83, "lowest_empty": -6.1}, "HSE06-D3(BJ)": {"highest_filled": -7.19, "lowest_empty": -6.07}}, "dipole_e_Å": -1.12}, {"state": "the leaving gas", "is": "a molecule of SiF₂", "bonded_neighbours_Å": {"Si46": "F73 1.60, F64 1.60"}, "loewdin_charges_e": {"Si46": 1.11, "mean of all atoms": 0.06}, "homo_lumo_gap_eV": {"r²SCAN+rVV10": 4.47, "HSE06-D3(BJ)": 5.39}}]}, "structures": {"about": "Positions in Å of the reacting groups and the atoms that hold them, with the vacuum along +z. The minima and saddles are r²SCAN+rVV10's. The slab is periodic in its plane, so two bonded atoms may be printed a cell apart.", "the path's start": "Si30 3.86 2.25 11.51; Si31 5.75 5.52 11.51; Si37 5.94 5.48 13.91; Si45 3.99 2.12 13.91; Si46 4.51 4.06 15.13; Si48 5.91 0.96 14.55; Si49 7.90 4.39 14.55; Si50 5.87 7.72 14.58; Si54 2.02 1.05 14.58; F64 5.40 3.55 16.34; F73 3.28 4.78 15.88; F74 3.24 4.81 13.42", "the saddle": "Si30 3.86 2.24 11.46; Si31 5.77 5.53 11.40; Si37 5.72 5.41 13.72; Si45 3.95 2.34 13.83; Si46 3.63 2.92 16.86; Si48 5.80 1.11 14.51; Si49 7.65 4.39 14.51; Si50 5.71 7.64 14.51; Si54 1.99 1.17 14.47; F64 3.76 2.03 18.16; F73 2.33 3.80 17.15; F74 3.03 4.97 14.61", "the path's end": "Si30 3.89 2.26 11.45; Si31 5.77 5.50 11.41; Si37 5.55 5.14 13.71; Si45 4.09 2.60 13.80; Si46 3.66 3.00 16.95; Si48 5.81 1.18 14.49; Si49 7.61 4.36 14.49; Si50 5.63 7.49 14.49; Si54 2.07 1.29 14.45; F64 3.87 2.07 18.21; F73 2.34 3.82 17.32; F74 2.87 5.06 14.75"}, "notes_on_the_results": {"doubts": ["By the path's end, Si46–F74 parted too. The equation doesn't show that, and the energies include it.", "Another proposed path, which might be lower, came to nothing in DFT. What was to leave only moved into another bond."]}, "run_times": ["search for the lowest product with the learned potential PET-MAD and D3(BJ), 2 runs (74 atoms): 76 to 275 s each on 16 vCPUs (AMD EPYC).", "r²SCAN+rVV10 relaxation, with the learned potential PET-MAD choosing the steps, 7 runs (71 to 74 atoms): 29 to 467 s each on 16 vCPUs (AMD EPYC, Intel Xeon).", "r²SCAN+rVV10 single point, with a search for lower electronic states, 11 runs (71 to 74 atoms): 42 to 239 s each on 16 vCPUs (AMD EPYC, Intel Xeon).", "r²SCAN+rVV10 relaxation of a molecule in the DFT code, with the learned potential PET-MAD choosing the steps, 2 runs (2 to 3 atoms): 15 to 16 s each on 8 vCPUs (AMD EPYC).", "r²SCAN+rVV10 single point of a molecule in the DFT code, with a search for lower electronic states, 2 runs (2 to 3 atoms): 18 to 20 s each on 8 vCPUs (AMD EPYC).", "relaxations with the learned potential PET-MAD and D3(BJ) (74 atoms): 139 s on 8 vCPUs (AMD EPYC).", "search for the step's paths with the learned potential PET-MAD and D3(BJ) (74 atoms): 1,002 s on 16 vCPUs (AMD EPYC).", "starts for a second search with the learned potential PET-MAD and D3(BJ) (74 atoms): 203 s on 8 vCPUs (AMD EPYC).", "searches for saddles and their ends with a learned potential, and not DFT (74 atoms): 6 s on one shared H100.", "single points on a second search's paths with the learned potential PET-MAD and D3(BJ) (74 atoms): 35 s on 4 vCPUs (AMD EPYC).", "r²SCAN+rVV10 search for saddles and their ends in the DFT code, with the learned potential PET-MAD choosing the steps (74 atoms): 13,147 s on 16 vCPUs (AMD EPYC).", "first guesses at the step's saddles with the learned potential PET-MAD and D3(BJ) (74 atoms): 131 s on 16 vCPUs (AMD EPYC).", "relaxations with a learned potential, and not DFT (71 atoms): 8 s on one shared H100.", "checks of the proposed structures with the learned potential PET-MAD and D3(BJ) (74 atoms): 21 s on 8 vCPUs (Intel Xeon).", "rev-vdW-DF2 single point of a molecule in the DFT code, with a search for lower electronic states (3 atoms): 20 s on 8 vCPUs (AMD EPYC).", "RPBE single point of a molecule in the DFT code, with a search for lower electronic states (3 atoms): 6 s on 8 vCPUs (AMD EPYC).", "HSE06-D3(BJ) single point of a molecule in the DFT code, with a search for lower electronic states (3 atoms): 11 s on 8 vCPUs (AMD EPYC).", "rev-vdW-DF2 single point, with a search for lower electronic states (74 atoms): 36 s on 16 vCPUs (AMD EPYC).", "RPBE single point, with a search for lower electronic states (74 atoms): 26 s on 16 vCPUs (AMD EPYC).", "HSE06-D3(BJ) single point, with a search for lower electronic states (74 atoms): 16 s on one H200.", "rev-vdW-DF2 single points on 3 structures in the DFT code, with a search for lower electronic states (74 atoms): 578 s on 16 vCPUs (Intel Xeon).", "RPBE single points on 3 structures in the DFT code, with a search for lower electronic states (74 atoms): 227 s on 16 vCPUs (Intel Xeon).", "HSE06-D3(BJ) single points on 3 structures in the DFT code, with a search for lower electronic states (74 atoms): 40 s on one H200.", "r²SCAN+rVV10 force constants by finite differences in the DFT code, 4 runs (71 to 74 atoms): 646 to 1,503 s each on 16 vCPUs (AMD EPYC, Intel Xeon).", "r²SCAN+rVV10 force constants by finite differences in the DFT code (3 atoms): 46 s on 8 vCPUs (AMD EPYC)."]}